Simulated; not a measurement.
{"formula": "La2Mg2Sn3", "space_group": "C2/m", "property": "Bader charges", "method": {"name": "r²SCAN, with Bader's analysis of the density", "program": "our DFT code", "known_error": "In our tests on over 100 crystals, our DFT code's and VASP's mean charges of an element differed by 0.01 e in the median, and by about 0.3 e at most, in perchlorates, where our DFT code's match a calculation with all the electrons."}, "notes": ["Sites are numbered by element in the order of the structure's list, and are given only where an element's atoms differ by 0.05 e or more.", "A Bader charge is not an oxidation state: in a salt it's usually smaller, and in an alloy it also counts how the atoms share the space.", "Our own script averages the atoms' charges, and gives any maximum of the density on a bond between two like atoms of a non-metal or metalloid to those atoms.", "Electrons between the atoms, as in an electride, count as an atom's unless the density has a maximum there.", "The values leave out spin–orbit coupling."], "structure": {"cell": {"a": 16.951, "b": 4.724, "c": 13.136, "beta": 126.36}, "sites": [["La", "4i", 0.1004, 0, 0.441], ["La", "4i", 0.2336, 0, 0.8339], ["Mg", "4i", 0.0894, 0, 0.1587], ["Mg", "4i", 0.4552, 0, 0.1783], ["Sn", "4i", 0.1258, 0, 0.9713], ["Sn", "4i", 0.3329, 0, 0.6769], ["Sn", "4i", 0.4162, 0, 0.3725]], "relaxed_in": "r²SCAN", "starting_structure": "a calculated one from the Alexandria database"}, "values": {"mean_charges_e": {"La": 1.45, "Mg": 1.45, "Sn": -1.93}, "charges_of_unlike_sites_e": {"Sn1": -2.29, "Sn2": -2.09, "Sn3": -1.4}, "mean_basin_volumes_Å3": {"La": 25.9, "Mg": 8.5, "Sn": 47.6}}, "ground_state": {"method": "r²SCAN", "program": "our DFT code", "energy_above_hull_meV_per_atom": 72, "magnetic_order": "none"}, "run_times": {"this_property": ["Our DFT code, r²SCAN single point with Bader charges (14 atoms, 240 k-points): 21 s on 16 vCPUs (AMD EPYC)."]}}